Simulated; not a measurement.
{"formula": "BaMg2IrIn", "space_group": "P4/mmm", "property": "relaxed structure and formation energy", "method": {"name": "r²SCAN", "program": "dft", "known_error": "On alloys and other crystals with few anions or none in our tests, it missed measured formation enthalpies by 0.05 eV per atom and volumes by 1.5% on average. Its competing phases and elements may have used any of our builds. Put on one zero, their energies agreed within 0.13 meV per atom in nine of ten, but about one magnetic run in fifty ended in another state."}, "notes": ["A learned potential took the relaxation's first steps, and DFT finished it. No distortion of lower symmetry was looked for, except any that an order of spins or orbitals brings, so the crystal may be unstable against one.", "The values with spin–orbit coupling rest on a further run, with no atom moved and the spins started along c. All the others leave it out.", "The hull is built from a list of measured and predicted phases of these elements, in the same method. Most of those were relaxed by a learned potential and then loosely by DFT, which in a few left the potential's cell as it was.", "In our tests the cohesive energies of 22 transition metals missed by 0.4 eV per atom on average, and a compound carries its elements' errors in proportion.", "The states at the Fermi level are averaged over about 0.1 eV.", "The formation energy is relative to bcc Ba, hcp Mg, fcc Ir and tetragonal In.", "Our list of phases has no other structure of this formula, so none was compared."], "caution": "Some of these results are doubtful; see the notes after them.", "structure": {"cell": {"a": 5.124, "c": 5.176}, "sites": [["Ba", "1a", 0, 0, 0], ["Mg", "2e", 0, 0.5, 0.5], ["Ir", "1d", 0.5, 0.5, 0.5], ["In", "1c", 0.5, 0.5, 0]], "relaxed_in": "r²SCAN", "before_relaxation": {"source": "a calculated one from the Alexandria database", "space_group": "P4/mmm", "cell": {"a": 5.152, "c": 5.22}, "sites": [["Ba", "1a", 0, 0, 0], ["Mg", "2e", 0, 0.5, 0.5], ["Ir", "1d", 0.5, 0.5, 0.5], ["In", "1c", 0.5, 0.5, 0]]}}, "values": {"formation_energy_eV_per_atom": -0.403, "energy_above_hull_meV_per_atom": 50, "cohesive_energy_eV_per_atom": 3.4, "band_gap_eV": 0.0, "states_at_fermi_level_per_eV_per_atom": 0.46, "unenhanced_sommerfeld_coefficient_mJ_per_K2_per_mol_of_atoms": 1.07, "density_g_per_cm3": 6.02, "volume_Å3_per_atom": 27.18, "magnetic_order": "ferromagnetic", "kind_of_order_is_decided_in_this_method": true, "net_moment_μB_per_formula_unit": 0.22, "formation_energy_with_spin_orbit_eV_per_atom": -0.397, "band_gap_with_spin_orbit_eV": 0.0, "states_at_fermi_level_with_spin_orbit_per_eV_per_atom": 0.45, "dimensions_of_bonding": 3, "is_polar": false, "nearest_neighbours_Å": {"Mg–Ir": 2.56, "Ir–In": 2.59, "Ba–In": 3.62}, "neighbours": {"Ba": "4 In at 3.62 Å and 8 Mg at 3.64 Å [cuboctahedron]", "Mg": "2 Ir at 2.56 Å (180° apart), 4 Mg at 3.62 Å, 4 Ba at 3.64 Å and 4 In at 3.64 Å", "Ir": "4 Mg at 2.56 Å and 2 In at 2.59 Å", "In": "2 Ir at 2.59 Å (180° apart) and 4 Ba at 3.62 Å"}, "lowest_mixture_of_other_formulas": [{"formula": "BaIn", "space_group": "Cmcm", "share_of_atoms": 0.4, "formation_energy_eV_per_atom": -0.579, "structure_is_from": "the Materials Project"}, {"formula": "Mg3Ir", "space_group": "P6_3cm", "share_of_atoms": 0.4, "formation_energy_eV_per_atom": -0.35, "structure_is_from": "the Materials Project"}, {"formula": "MgIr", "space_group": "Cmce", "share_of_atoms": 0.2, "formation_energy_eV_per_atom": -0.401, "structure_is_from": "the Materials Project"}], "energy_above_that_mixture_meV_per_atom": 50}, "notes_on_the_results": {"notes": ["DFT often gives a metal weak moments that the real one lacks, so this one's may not be real."]}, "run_times": {"relaxation_and_ground_state": ["The learned potential PET-MAD, first guess at the structure, which DFT may not use (5 atoms): 12 s on 4 vCPUs (AMD EPYC).", "r²SCAN single point, 12 runs: from 10 s (5 atoms, 250 k-points, light settings) to 34 s (10 atoms, 128 k-points, spin-polarised, light settings) on 4 vCPUs (Intel Xeon), summing to 4.0 min.", "r²SCAN relaxation (5 atoms, 250 k-points, spin-polarised, 4 steps): 30 s on 4 vCPUs (Intel Xeon).", "r²SCAN single point with band energies (5 atoms, 640 k-points, bands at 168 k-points, spin-polarised): 7 s on 16 vCPUs (AMD EPYC).", "r²SCAN single point with density of states (5 atoms, 128 k-points, 1,024-point k-mesh for the density of states, spin-polarised): 42 s on 4 vCPUs (Intel Xeon).", "r²SCAN+SOC single point with density of states (5 atoms, 128 k-points, 1,024-point k-mesh for the density of states): 20 s on 16 vCPUs (Intel Xeon).", "Together these used 29 vCPU-minutes."]}}